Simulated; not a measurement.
{"formula": "Sr2SnS4", "space_group": "Ama2", "property": "phonon spectrum", "method": {"name": "harmonic phonons by finite displacements in r²SCAN+rVV10", "program": "The DFT code for the forces and phonopy 4.13 for the dynamical matrices, with our own scripts for the force constants, their interpolation and the sums", "known_error": "In our tests of r²SCAN on insulators without moments, the highest optical frequency at Γ, without any longitudinal shift, was typically 1.3% from the measured one (91 crystals) and the entropy at 298 K 1.2% (62), with nine in ten within about 6 and 4%, but one soft polar mode was 30% too low. Those tests had phonopy's usual interpolation, and not this one, which hasn't been tested against measurement. It's least sure for the softest sound waves, which it can make too stiff or too soft, and so for the displacements, above all in layers, chains or molecules."}, "notes": ["The force constants are from frozen waves at 6 distinct wavevectors, on a superlattice that is at least 12 Å across.", "The LO–TO splitting is from Born charges and ε∞ found by perturbation theory with r²SCAN.", "The optical frequencies at Γ are without the shift of the longitudinal modes.", "The sums over the modes are given whether or not the crystal survives to each temperature, and leave out anharmonicity and thermal expansion.", "An instability between the calculated wavevectors could be missed, as could a weak one to a uniform strain.", "The Debye temperature is that of a Debye spectrum with the same mean frequency, and can lie far from the usual one, which rests on the sound waves.", "Wavevectors q are in the reciprocal axes of the conventional cell. After ≡ comes the shortest equivalent one.", "The values leave out spin–orbit coupling.", "The remaining notes are on the crystal's structure and ground state.", "The gap in r²SCAN+rVV10 is typically 20 to 30% too narrow, by our tests."], "values": {"has_imaginary_modes": false, "highest_frequency_cm-1": 381, "optical_frequencies_at_gamma_cm-1": [44, 60, 65, 65, 67, 80, 85, 89, 96, 101, 109, 118, 138, 141, 144, 152, 152, 155, 158, 162, 173, 174, 175, 182, 188, 195, 206, 235, 236, 260, 264, 318, 319, 338, 348, 352, 360, 364, 366], "highest_longitudinal_frequency_at_gamma_cm-1": 381, "frequencies_at_zone_boundary_cm-1": {"q = (0, 1/2, 1/2)": [28, 37, 49, 60, 62, 67, 70, 85, 85, 92, 94, 95, 100, 102, 116, 120, 128, 140, 151, 155, 164, 165, 166, 168, 177, 180, 188, 193, 205, 217, 232, 238, 266, 272, 319, 329, 343, 344, 353, 355, 366, 375], "q = (0, 0, 1) ≡ (0, 1, 0)": [31, 49, 52, 63, 65, 72, 77, 80, 82, 85, 86, 86, 93, 108, 120, 127, 131, 143, 145, 150, 152, 168, 168, 175, 192, 193, 195, 197, 197, 213, 231, 240, 269, 269, 328, 330, 340, 349, 352, 357, 368, 368], "q = (1/2, 0, 0)": [34, 34, 39, 39, 53, 53, 73, 73, 81, 81, 90, 90, 104, 104, 126, 126, 144, 144, 150, 150, 157, 157, 165, 165, 175, 175, 193, 193, 199, 199, 255, 255, 263, 263, 319, 319, 341, 341, 365, 365, 369, 369], "q = (1/2, 1/2, 1/2)": [39, 44, 49, 51, 63, 69, 75, 76, 83, 91, 98, 102, 103, 104, 112, 120, 139, 142, 147, 152, 155, 165, 168, 168, 177, 180, 190, 196, 202, 212, 236, 239, 266, 268, 319, 328, 340, 342, 357, 358, 367, 372], "q = (1/2, 0, 1) ≡ (1/2, 1, 0)": [42, 42, 56, 56, 66, 66, 76, 76, 79, 79, 89, 89, 108, 108, 133, 133, 134, 134, 146, 146, 159, 159, 166, 166, 188, 188, 201, 201, 206, 206, 238, 238, 268, 268, 329, 329, 344, 344, 356, 356, 368, 368]}, "dispersion_cm-1": {"(ζ, 0, 0)": {"ζ = 0": [0, 0, 0, 44, 65, 65, 67, 67, 80, 85, 89, 96, 101, 109, 119, 138, 141, 144, 152, 152, 155, 158, 162, 173, 174, 177, 188, 193, 195, 206, 235, 260, 264, 272, 318, 319, 338, 348, 360, 364, 366, 374], "ζ = 1/4*": [18, 20, 32, 43, 55, 60, 70, 71, 79, 86, 87, 96, 100, 107, 121, 136, 140, 146, 148, 152, 157, 157, 162, 170, 174, 176, 190, 194, 195, 204, 242, 260, 264, 268, 318, 319, 339, 345, 363, 365, 366, 372], "ζ = 1/2": [34, 34, 39, 39, 53, 53, 73, 73, 81, 81, 90, 90, 104, 104, 126, 126, 144, 144, 150, 150, 157, 157, 165, 165, 175, 175, 193, 193, 199, 199, 255, 255, 263, 263, 319, 319, 341, 341, 365, 365, 369, 369]}, "(0, ζ, 0)": {"ζ = 0": [0, 0, 0, 44, 60, 65, 65, 67, 80, 89, 92, 96, 101, 114, 118, 138, 142, 144, 152, 153, 155, 158, 167, 173, 175, 182, 188, 195, 199, 213, 235, 236, 260, 277, 318, 328, 338, 352, 353, 360, 366, 373], "ζ = 1/2*": [34, 36, 39, 54, 59, 64, 66, 70, 73, 84, 91, 97, 101, 117, 120, 133, 137, 139, 149, 152, 154, 161, 167, 175, 185, 188, 191, 196, 201, 211, 234, 238, 264, 274, 323, 329, 339, 351, 351, 358, 367, 371], "ζ = 1": [31, 49, 52, 63, 65, 72, 77, 80, 82, 85, 86, 86, 93, 108, 120, 127, 131, 143, 145, 150, 152, 168, 168, 175, 192, 193, 195, 197, 197, 213, 231, 240, 269, 269, 328, 330, 340, 349, 352, 357, 368, 368]}, "(0, 0, ζ)": {"ζ = 0": [0, 0, 0, 44, 60, 65, 66, 67, 82, 85, 89, 96, 102, 109, 118, 140, 141, 144, 152, 152, 155, 158, 162, 173, 174, 175, 182, 195, 206, 212, 235, 236, 264, 290, 319, 322, 340, 348, 352, 360, 364, 381], "ζ = 1/2*": [35, 43, 44, 60, 64, 68, 73, 83, 89, 91, 92, 93, 102, 107, 116, 118, 124, 143, 147, 158, 162, 164, 165, 167, 179, 180, 189, 193, 203, 217, 232, 238, 266, 275, 322, 325, 343, 344, 353, 355, 367, 375], "ζ = 1": [31, 49, 52, 63, 65, 72, 77, 80, 82, 85, 86, 86, 93, 108, 120, 127, 131, 143, 145, 150, 152, 168, 168, 175, 192, 193, 195, 197, 197, 213, 231, 240, 269, 269, 328, 330, 340, 349, 352, 357, 368, 368]}}, "density_of_states": {"bin_width_cm-1": 20, "percent_of_modes": [0, 4, 7, 9, 10, 7, 5, 10, 9, 7, 5, 4, 1, 5, 0, 1, 4, 8, 5]}, "mean_frequency_cm-1": 177, "mean_frequency_by_element_cm-1": {"Sr": 104, "Sn": 151, "S": 221}, "debye_temperature_of_the_mean_frequency_K": 340, "widest_gap_cm-1": 28, "branch_groups": [{"branches": 30, "range_cm-1": [0, 217], "kinetic_energy_percent": {"S": 46, "Sr": 38, "Sn": 16}}, {"branches": 4, "range_cm-1": [231, 290], "kinetic_energy_percent": {"S": 85, "Sr": 13}}, {"branches": 2, "range_cm-1": [318, 330], "kinetic_energy_percent": {"S": 83, "Sn": 16}}, {"branches": 6, "range_cm-1": [338, 381], "kinetic_energy_percent": {"S": 84, "Sn": 16}}], "zero_point_energy_meV_per_atom": 33.0, "vibrational_free_energy_meV_per_atom": {"50 K": 32, "100 K": 28, "200 K": 7, "298 K": -24, "600 K": -160, "1000 K": -401}, "vibrational_entropy_J_per_K_mol_atoms": {"50 K": 4.7, "100 K": 12.8, "200 K": 25.6, "298 K": 34.5, "600 K": 51.2, "1000 K": 63.8}, "isochoric_heat_capacity_J_per_K_mol_atoms": {"50 K": 8.0, "100 K": 15.3, "200 K": 21.3, "298 K": 23.1, "600 K": 24.5, "1000 K": 24.8}, "isochoric_specific_heat_at_298_K_J_per_g_K": 0.383, "mean_on_site_force_constant_N_per_m": {"Sr": 71, "Sn": 246, "S": 109}, "rms_displacement_along_one_axis_at_298_K_Å": {"Sr": 0.133, "Sn": 0.1, "S": 0.116}, "rms_displacement_along_one_axis_at_0_K_Å": {"Sr": 0.05, "Sn": 0.039, "S": 0.056}, "rms_displacement_by_axis_at_298_K_Å": {"Sr": {"a": 0.147, "b": 0.126, "c": 0.125}, "Sn": {"a": 0.099, "b": 0.106, "c": 0.094}, "S": {"a": 0.114, "b": 0.12, "c": 0.114}}}, "structure": {"cell": {"a": 9.981, "b": 10.312, "c": 7.269}, "sites": [["Sr", "4a", 0, 0, 0], ["Sr", "4b", 0.25, 0.1912, 0.4607], ["Sn", "4b", 0.25, 0.2773, 0.9725], ["S", "4b", 0.25, 0.0701, 0.8145], ["S", "4b", 0.25, 0.4396, 0.7378], ["S", "8c", 0.0546, 0.2742, 0.1646]], "relaxed_in": "r²SCAN+rVV10", "starting_structure": "a measured one from the Crystallography Open Database"}, "ground_state": {"method": "r²SCAN+rVV10", "program": "dft", "energy_above_hull_meV_per_atom": 20, "magnetic_order": "none"}, "notes_on_the_results": {"notes": ["For the interpolation, each force constant, apart from the dipoles' part, which is summed by Ewald's method, is shared among its pair's periodic images, with weights that fall as the seventh power of their distance, and the shares are then adjusted to meet Born and Huang's conditions of rotational invariance and zero stress. That leaves the modes at the superlattice's own wavevectors as they were calculated.", "The zone's boundary is listed only where a wave doubles the cell. The softest mode there has 83% of its kinetic energy on Sr and 17% on S. Sr moves furthest.", "The dispersion's lines are in the reciprocal axes of the conventional cell, and run from Γ up to the wave that doubles the primitive cell. A point with * is interpolated, which is least sure for the lowest branches, and can make a real mode imaginary, or an imaginary one real. At ζ = 0 the longitudinal modes have their shift for that direction."]}, "run_times": {"this_property": ["r²SCAN+rVV10 single point (14 atoms, 64 k-points): 33 s on 4 vCPUs (AMD EPYC).", "r²SCAN+rVV10 single point, 107 runs: from 11 s (14 atoms, 64 k-points) to 66 s (28 atoms, 32 k-points) on 16 vCPUs, summing to 39 min.", "r²SCAN DFPT permittivity and Born charges with their ground state (14 atoms, 32 k-points, further k-points of its own for the field's response): 15 s on 16 vCPUs (AMD EPYC).", "phonopy, phonon spectrum and thermal properties from given force constants (14 atoms): 4 s on 4 vCPUs (Intel Xeon).", "phonopy, phonon spectrum and thermal properties from given force constants (14 atoms): 13 s on 1 vCPU (Intel Xeon).", "phonopy, phonon density of states from given force constants (14 atoms): 3 s on 1 vCPU (Intel Xeon).", "phonopy, phonon dispersion from given force constants (14 atoms): 1 s on 1 vCPU (Intel Xeon).", "Together these used 11 vCPU-hours."]}}